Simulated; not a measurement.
{"formula": "SrSiO3", "space_group": "P2_12_12_1", "property": "piezoelectric response", "method": {"name": "r²SCAN, from the Berry phases and stresses of strained cells, the Born charges and the vibrations at Γ, at 0 K", "program": "dft", "known_error": "In our tests of r²SCAN on three crystals like wurtzite, d₃₃ was 2 to 20% from the measured one, and a soft crystal's coefficients, or those whose electrons' and atoms' parts largely cancel, can be much further off."}, "notes": ["The coefficients are the independent ones of one domain, in Voigt's notation, with x along a and y in the plane of a and b. e is for a held strain, and d for a free crystal. Both change sign in the inverted crystal.", "The remaining notes are on the crystal's structure and ground state.", "The gap in r²SCAN is typically 20 to 30% too narrow, by our tests."], "caution": "The crystal's structure or ground state is in some doubt; see the notes after the results.", "values": {"largest_longitudinal_e_C_per_m2": 0.12, "largest_longitudinal_d_pC_per_N": 1.6, "largest_shear_d_pC_per_N": 4.0, "size_of_hydrostatic_d_pC_per_N": 0.0, "largest_longitudinal_g_mV_m_per_N": 18.3, "largest_thickness_coupling_k2_percent": 0.1, "largest_shear_thickness_coupling_k2_percent": 0.6, "largest_clamped_film_e31f_C_per_m2": 0.18, "largest_harvesting_figure_GPa": 0.38, "e_C_per_m2": {"e14": -0.09, "e25": -0.04, "e36": -0.18}, "d_pC_per_N": {"d14": -3.4, "d25": -1.0, "d36": -4.0}, "elastic_constants_GPa": {"C11": 124, "C12": 44.4, "C13": 30.9, "C22": 121, "C23": 36.9, "C33": 111, "C44": 26.8, "C55": 38.9, "C66": 43.9}}, "structure": {"cell": {"a": 4.415, "b": 5.367, "c": 11.998}, "sites": [["Sr", "4a", 0.2197, 0.1797, 0.3613], ["Si", "4a", 0.1724, 0.8109, 0.5759], ["O", "4a", 0.1947, 0.2812, 0.9521], ["O", "4a", 0.2342, 0.1035, 0.5886], ["O", "4a", 0.2519, 0.6266, 0.6761]], "relaxed_in": "r²SCAN", "starting_structure": "a calculated one from the Open Quantum Materials Database"}, "ground_state": {"method": "r²SCAN", "program": "dft", "energy_above_hull_meV_per_atom": 45, "magnetic_order": "none"}, "notes_on_the_results": {"notes": ["The longitudinal e is largest in size along (x, y, z) = (0.58, 0.58, 0.58), at −0.12 C/m². Of that, +0.02 comes from the electrons with the atoms held, and −0.14 from the atoms' shifts, to which the vibration at 122 cm⁻¹ (61% Sr, 29% O and 11% Si, by kinetic energy) gives −0.10.", "A plate's most nearly longitudinal thickness vibration has a coupling k² of up to 0.1%, with the plate's normal along (x, y, z) = (0.54, 0.58, 0.61). Along it, the static permittivity with the cell held is 9.9, and the stiffness against stretching is 112 GPa. A shear thickness vibration's k² is up to 0.6%, with the normal along (x, y, z) = (0.66, 0.00, 0.75). Its motion is along (x, y, z) = (0.00, 1.00, 0.00), with an e of 0.13 C/m² in size and a stiffness at zero field of 34.1 GPa. The static permittivity along that normal is 10.1.", "In a film that its substrate holds in the plane, the transverse coefficient e₃₁,f, which is the charge on its faces for a stretch in the plane, is up to 0.18 C/m² in size, with the film's normal along (x, y, z) = (0.27, 0.31, 0.91). With that normal, e₃₁,f is +0.18 C/m² for a stretch along (x, y, z) = (−0.69, 0.72, −0.05), against −0.08 for one across that. Of the +0.18, −0.02 comes from the electrons with the atoms held, and +0.20 from the atoms' shifts, to which the vibration at 136 cm⁻¹ (47% O, 37% Sr and 16% Si, by kinetic energy) gives +0.26. The harvesting figure e₃₁,f²/ε is up to 0.38 GPa, with the normal along (x, y, z) = (0.26, 0.31, 0.91), where the film's relative permittivity is 9.8.", "In size, the largest longitudinal d is 1.6 pC/N, along (x, y, z) = (0.58, 0.58, 0.58). The largest voltage coefficient g of a plate with electrodes on its faces, which is d over the free crystal's permittivity, both along its normal, is 18.3 mV m/N, along (x, y, z) = (0.58, 0.58, 0.58). The largest shear coefficient of any cut is 4.0 pC/N in size, with the field along c, and the shear in the plane normal to the field. The crystal isn't polar, so an equal pressure on all sides gives no polarisation.", "The remaining notes are on the crystal's structure and ground state.", "The crystal lies 45 meV per atom above another structure of this formula, a measured one (COD 2006166) in space group C2/c."]}, "run_times": {"this_property": ["r²SCAN DFPT Γ-point phonons, permittivity and Born charges with their ground state (20 atoms, 40 k-points, further k-points of its own for the field's response): 59 s on 16 vCPUs (Intel Xeon).", "r²SCAN single point with Berry-phase polarisation, 7 runs (20 atoms, 90 k-points): 24 to 34 s each on 4 vCPUs (Intel Xeon), summing to 3.6 min.", "Together these used 30 vCPU-minutes."]}}